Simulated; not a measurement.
{"material": "amorphous SiO₂/largely crystalline HfO₂ with an oxide layer of 75% Sn and 25% Al", "family": "dipole layers between amorphous silica and largely crystalline hafnia", "design": {"dopant": "Sn", "codopant": "Al", "share": 25}, "added_cations_1e14_per_cm2": {"Al": 1.81, "Sn": 5.44}, "method": "Learned potentials made this structure. NEP89 quenched the two films, and PET-MAD relaxed them, and then, with every mass set to 25 u, melted the middle of the stack at 5000 K, held it at 3200 K for 4.5 ps, cooled it to 1400 K in 9 ps and then to 100 K, and relaxed it. r²SCAN at 500 eV (PAW, Γ point, dipole correction) then relaxed it for up to 12 steps, towards 0.12 eV/Å. Atoms tagged 0 stayed where the potentials put them, and those tagged 2 moved as one body. The undoped stacks' and crystalline oxides' values were calculated beforehand in the DFT code, with the same PAW files. A threshold shift is the vacuum step of a blank, which is the same stack with a layer of HfO₂, less this stack's.", "check_against_measurements": "This method missed its check: for six elements, differences between mean shifts were 0.32 V off, where 0.25 was allowed and predicting no change gives 0.44. That supports a large change's direction, and not its size. The other quantities are unchecked. Measured with Al alone, in other stacks: +40 mV for each 10¹⁴/cm² (Suarez-Segovia et al., IEEE Electron Device Letters), and +0.12 V for 0.56 nm of its oxide (Zheng et al., IEEE Transactions on Electron Devices, 2022). No measured shift was compared for Sn.", "limits": "There is no silicon channel, gate metal or fixed charge, and the layer was put at the interface by hand. The potentials have no explicit long-range electrostatics. PET-MAD's energies favour large dipoles more than r²SCAN's do, so it probably exaggerates differences between layers. The slab's free faces can set its gap. The melt's height is fixed by an assumed volume for each oxide, which the added thickness mostly repeats.", "note": "This is one small glass. Its step scatters from glass to glass by 0.6 to 1.2 V, depending on the layer, so only the mean of many is a prediction. A state's shares are as the DFT code divides it among the atoms, and another division would give other shares.", "zero_of_the_shifts": "The blank only adds HfO₂ to HfO₂, which should shift nothing, yet its vacuum step lies 0.26 ± 0.05 V from that of the stack with no layer, for an unknown cause. So the zero of these shifts is unsure by about that much, and those from the blank were mostly more negative than the measured ones.", "threshold_shift_of_all_cells_V": {"mean": 0.015, "standard_error": 0.067, "cells": 117, "mean_from_the_stack_with_no_layer": 0.282}, "r2SCAN": {"vacuum_step_hafnia_less_silica_eV": -0.737, "slab_gap_eV": 2.464, "highest_filled_state_shares": {"Si": 0.0, "O": 0.95, "Hf": 0.05, "Sn": 0.0, "Al": 0.0}, "lowest_empty_state_shares": {"Si": 0.03, "O": 0.57, "Hf": 0.04, "Sn": 0.34, "Al": 0.03}, "threshold_shift_V": -1.104, "largest_force_left_eV_per_angstrom": 0.119, "dopants": {"Al": {"effective_coordination_number": 4.4, "oxygen_bond_angstrom": 1.827, "share_of_its_oxygens_on_Si": 0.38, "share_of_its_oxygens_on_Hf": 0.38}, "Sn": {"effective_coordination_number": 5.08, "oxygen_bond_angstrom": 2.041, "share_of_its_oxygens_on_Si": 0.36, "share_of_its_oxygens_on_Hf": 0.54}}, "Si_O_Si_bridges": 42, "oxygens_on_one_Si": 12, "O_O_bonds": 0}, "structure_from_the_learned_potentials": {"cell_angstrom": [10.5, 10.5, 29.0], "elements": "Si O O O O Si Si O O O Si O Si O O Si Si O Si Si O O O O O O O Si O O Si O O O O O O O Si O Si Si O O Si O Si O O O O Si O O O O Si O O O Si O O Si O O Si O O Si Si Si O O O O Hf O O Hf Hf O O O O O Hf O O O O O Hf O O O Hf O O O O O O Hf O O Hf Hf Hf O O O O O Hf O O Hf Hf Hf O O Hf O O Hf O O O O Hf Hf O O Hf O Hf O Hf Hf O Hf Hf O Sn O O O O O Sn O O Sn O Al O O O O O Sn O Al Sn Sn O", "tags": "11111010010010001101010101001101001111001001101010010010000111100101101111211121121112111212112221221111212212122111111222222121212211222212222211111111111111111111111", "positions_angstrom": [[9.102, 4.704, 11.498], [7.057, 9.889, 11.665], [2.942, 8.985, 9.926], [8.906, 8.411, 12.805], [0.037, 4.294, 12.338], [1.683, 9.349, 5.841], [9.138, 6.954, 9.508], [3.358, 4.165, 8.437], [4.925, 0.256, 5.599], [8.422, 8.25, 10.15], [9.61, 0.079, 6.025], [5.833, 0.377, 8.065], [3.267, 1.895, 11.43], [0.012, 7.313, 8.717], [5.95, 8.423, 5.269], [5.747, 9.278, 8.335], [8.227, 2.297, 9.929], [2.319, 3.15, 11.858], [7.364, 8.308, 6.113], [5.536, 1.787, 13.722], [2.105, 6.207, 7.684], [0.434, 7.184, 14.075], [8.967, 1.576, 5.847], [7.786, 4.696, 12.372], [4.511, 8.769, 7.39], [5.45, 8.629, 9.788], [7.072, 8.589, 7.697], [4.584, 9.181, 5.796], [6.723, 1.95, 10.522], [2.531, 0.488, 11.71], [1.116, 0.447, 8.146], [4.528, 1.911, 12.444], [8.209, 4.13, 6.538], [3.106, 8.949, 5.118], [6.805, 6.038, 15.694], [4.016, 7.81, 11.988], [8.92, 3.711, 10.247], [7.031, 1.55, 13.127], [8.014, 2.541, 6.77], [8.266, 6.064, 8.438], [7.78, 8.424, 11.647], [0.682, 6.831, 7.313], [0.907, 7.991, 6.234], [1.214, 8.747, 11.843], [7.402, 0.948, 11.664], [1.533, 2.036, 8.131], [0.745, 0.374, 15.279], [8.243, 2.182, 8.341], [1.524, 4.956, 10.047], [2.145, 10.183, 7.153], [6.48, 2.259, 6.362], [1.872, 9.808, 10.824], [10.131, 0.107, 7.583], [10.202, 5.732, 6.657], [5.185, 0.73, 14.854], [7.892, 6.78, 5.944], [8.597, 5.654, 6.888], [3.987, 2.076, 7.171], [8.492, 9.428, 5.706], [9.511, 6.107, 10.842], [1.576, 4.563, 11.63], [3.773, 6.468, 9.71], [8.904, 1.217, 11.009], [5.31, 1.259, 6.803], [0.48, 10.253, 5.147], [3.556, 1.995, 9.832], [3.064, 2.584, 8.369], [0.967, 10.483, 9.683], [6.722, 7.265, 11.949], [2.675, 5.5, 9.004], [4.077, 7.935, 10.328], [9.843, 8.42, 14.107], [3.91, 5.473, 16.207], [5.649, 5.415, 18.138], [1.984, 9.394, 22.068], [5.64, 8.558, 19.56], [4.915, 7.48, 16.013], [3.635, 2.778, 19.533], [8.982, 9.394, 22.067], [3.814, 9.315, 18.695], [2.019, 6.635, 19.517], [3.734, 9.068, 23.881], [3.768, 7.269, 18.412], [5.458, 8.186, 14.362], [0.241, 0.198, 20.034], [1.98, 1.421, 21.867], [10.473, 4.468, 18.396], [0.378, 5.528, 20.058], [3.703, 5.539, 20.223], [5.483, 4.142, 22.067], [7.271, 2.706, 20.139], [8.984, 4.146, 22.07], [5.387, 6.602, 19.771], [0.864, 7.202, 17.641], [3.733, 1.375, 23.821], [0.232, 6.627, 23.831], [3.735, 0.007, 22.35], [8.81, 0.241, 18.22], [7.233, 6.626, 23.826], [1.984, 4.146, 22.065], [0.494, 10.157, 16.724], [7.225, 0.233, 20.225], [1.87, 8.702, 19.387], [5.517, 1.63, 19.737], [0.236, 3.816, 23.88], [2.058, 4.437, 14.653], [5.483, 7.921, 23.457], [0.232, 0.009, 22.351], [7.259, 4.179, 18.741], [7.232, 3.816, 23.882], [5.743, 2.938, 18.144], [0.232, 9.069, 23.88], [8.981, 1.422, 21.87], [3.8, 0.225, 20.279], [4.046, 4.109, 17.949], [8.699, 5.508, 18.035], [0.157, 4.902, 16.319], [9.041, 1.589, 19.678], [8.201, 7.015, 16.818], [8.982, 7.922, 23.458], [8.984, 6.673, 21.873], [3.734, 6.626, 23.829], [5.482, 2.67, 23.456], [5.481, 1.421, 21.87], [0.233, 1.376, 23.823], [2.082, 1.488, 19.734], [7.231, 9.067, 23.881], [8.8, 8.24, 18.464], [5.481, 6.669, 21.873], [2.088, 4.952, 18.077], [8.983, 2.67, 23.456], [1.982, 7.923, 23.461], [3.682, 2.903, 16.315], [7.037, 5.479, 20.252], [0.234, 5.261, 22.358], [5.484, 9.392, 22.065], [3.734, 5.259, 22.355], [7.234, 1.375, 23.827], [0.071, 9.273, 18.374], [7.234, 5.258, 22.355], [1.982, 6.673, 21.876], [1.983, 2.671, 23.453], [7.234, 0.009, 22.353], [3.733, 3.817, 23.881], [3.79, 0.779, 16.247], [5.492, 0.279, 18.183], [0.05, 9.877, 14.192], [4.04, 9.246, 16.674], [0.548, 2.727, 19.422], [5.502, 3.283, 14.446], [6.951, 4.755, 14.158], [6.572, 8.17, 17.124], [2.319, 0.499, 14.974], [2.143, 7.541, 13.092], [0.098, 1.863, 15.188], [5.364, 7.164, 12.986], [5.063, 5.533, 13.652], [9.053, 8.086, 15.464], [2.711, 0.599, 18.006], [8.626, 3.952, 14.841], [2.322, 5.759, 12.338], [0.071, 3.734, 14.673], [2.892, 7.39, 14.958], [3.902, 4.226, 14.888], [1.789, 6.108, 16.148], [7.162, 9.553, 18.552], [8.939, 3.079, 18.276]]}, "structure_after_r2SCAN": {"cell_angstrom": [10.5, 10.5, 29.0], "elements": "Si O O O O Si Si O O O Si O Si O O Si Si O Si Si O O O O O O O Si O O Si O O O O O O O Si O Si Si O O Si O Si O O O O Si O O O O Si O O O Si O O Si O O Si O O Si Si Si O O O O Hf O O Hf Hf O O O O O Hf O O O O O Hf O O O Hf O O O O O O Hf O O Hf Hf Hf O O O O O Hf O O Hf Hf Hf O O Hf O O Hf O O O O Hf Hf O O Hf O Hf O Hf Hf O Hf Hf O Sn O O O O O Sn O O Sn O Al O O O O O Sn O Al Sn Sn O", "tags": "11111010010010001101010101001101001111001001101010010010000111100101101111211121121112111212112221221111212212122111111222222121212211222212222211111111111111111111111", "positions_angstrom": [[9.144, 4.716, 11.465], [7.015, 9.951, 11.593], [2.995, 9.057, 9.874], [8.999, 8.687, 12.717], [0.078, 4.355, 12.334], [1.683, 9.349, 5.841], [9.132, 6.97, 9.501], [3.358, 4.165, 8.437], [4.925, 0.256, 5.599], [8.409, 8.271, 10.126], [9.61, 0.079, 6.025], [5.833, 0.377, 8.065], [3.308, 1.931, 11.43], [0.012, 7.313, 8.717], [5.95, 8.423, 5.269], [5.747, 9.278, 8.335], [8.282, 2.325, 9.92], [2.34, 3.175, 11.848], [7.364, 8.308, 6.113], [5.629, 1.952, 13.671], [2.105, 6.207, 7.684], [0.414, 7.282, 13.961], [8.967, 1.576, 5.847], [7.784, 4.653, 12.274], [4.511, 8.769, 7.39], [5.484, 8.597, 9.779], [7.072, 8.589, 7.697], [4.584, 9.181, 5.796], [6.772, 2.04, 10.518], [2.593, 0.511, 11.709], [1.116, 0.447, 8.146], [4.596, 2.0, 12.406], [8.209, 4.13, 6.538], [3.106, 8.949, 5.118], [6.886, 6.324, 15.549], [4.042, 7.871, 11.944], [9.048, 3.706, 10.218], [7.109, 1.613, 13.096], [8.014, 2.541, 6.77], [8.266, 6.064, 8.438], [7.822, 8.528, 11.632], [0.682, 6.831, 7.313], [0.907, 7.991, 6.234], [1.262, 8.76, 11.764], [7.424, 0.996, 11.633], [1.533, 2.036, 8.131], [0.846, 0.613, 15.149], [8.243, 2.182, 8.341], [1.512, 4.956, 10.026], [2.145, 10.183, 7.153], [6.48, 2.259, 6.362], [1.924, 9.854, 10.798], [10.131, 0.107, 7.583], [10.202, 5.732, 6.657], [5.284, 0.954, 14.853], [7.892, 6.78, 5.944], [8.597, 5.654, 6.888], [3.987, 2.076, 7.171], [8.492, 9.428, 5.706], [9.51, 6.142, 10.843], [1.609, 4.591, 11.609], [3.756, 6.49, 9.701], [8.93, 1.213, 10.974], [5.31, 1.259, 6.803], [0.48, 10.253, 5.147], [3.573, 2.005, 9.827], [3.064, 2.584, 8.369], [0.979, 10.514, 9.687], [6.841, 7.34, 12.077], [2.675, 5.5, 9.004], [4.08, 7.961, 10.291], [9.949, 8.618, 14.01], [3.996, 5.757, 16.141], [5.776, 5.759, 18.027], [2.108, 9.748, 21.973], [5.739, 8.897, 19.451], [4.951, 7.765, 15.994], [3.745, 3.096, 19.434], [9.106, 9.748, 21.971], [3.892, 9.638, 18.616], [2.132, 6.953, 19.453], [3.858, 9.422, 23.786], [3.877, 7.586, 18.317], [5.417, 8.428, 14.303], [0.356, 0.523, 19.921], [2.103, 1.775, 21.771], [10.573, 4.792, 18.35], [0.491, 5.865, 19.992], [3.836, 5.871, 20.124], [5.607, 4.496, 21.971], [7.379, 3.03, 20.054], [9.108, 4.5, 21.975], [5.515, 6.936, 19.68], [0.928, 7.458, 17.566], [3.856, 1.729, 23.726], [0.356, 6.981, 23.736], [3.858, 0.361, 22.255], [8.918, 0.554, 18.126], [7.357, 6.98, 23.731], [2.108, 4.5, 21.97], [0.599, 10.438, 16.614], [7.328, 0.562, 20.107], [1.964, 9.007, 19.285], [5.624, 1.958, 19.648], [0.359, 4.17, 23.785], [2.155, 4.649, 14.609], [5.606, 8.275, 23.361], [0.356, 0.363, 22.256], [7.377, 4.504, 18.662], [7.355, 4.17, 23.787], [5.862, 3.268, 18.066], [0.356, 9.423, 23.784], [9.104, 1.776, 21.775], [3.91, 0.558, 20.182], [4.182, 4.43, 17.882], [8.806, 5.825, 17.923], [0.285, 5.076, 16.281], [9.152, 1.907, 19.59], [8.264, 7.308, 16.708], [9.106, 8.276, 23.362], [9.108, 7.027, 21.777], [3.858, 6.98, 23.733], [5.606, 3.024, 23.361], [5.604, 1.775, 21.775], [0.356, 1.73, 23.728], [2.181, 1.828, 19.658], [7.355, 9.421, 23.786], [8.866, 8.558, 18.338], [5.604, 7.023, 21.778], [2.202, 5.255, 18.02], [9.107, 3.024, 23.361], [2.106, 8.277, 23.365], [3.824, 3.208, 16.253], [7.158, 5.821, 20.152], [0.357, 5.615, 22.262], [5.608, 9.746, 21.969], [3.858, 5.613, 22.26], [7.357, 1.728, 23.732], [0.157, 9.577, 18.269], [7.357, 5.612, 22.26], [2.105, 7.027, 21.78], [2.107, 3.024, 23.357], [7.358, 0.362, 22.258], [3.856, 4.17, 23.785], [3.867, 1.089, 16.194], [5.573, 0.611, 18.065], [0.289, 10.004, 14.086], [4.068, 9.541, 16.596], [0.65, 3.065, 19.368], [5.615, 3.476, 14.332], [7.026, 4.976, 14.069], [6.638, 8.474, 17.016], [2.408, 0.894, 14.894], [2.159, 7.573, 13.032], [0.061, 2.033, 14.955], [5.387, 7.34, 12.988], [5.07, 5.708, 13.631], [9.137, 8.383, 15.372], [2.786, 0.916, 17.929], [8.745, 4.328, 14.782], [2.378, 5.804, 12.262], [0.163, 3.944, 14.629], [2.878, 7.626, 14.896], [4.014, 4.496, 14.804], [1.878, 6.322, 16.122], [7.248, 9.885, 18.429], [9.052, 3.396, 18.207]]}, "run_times": ["melt and quench of 2 cells with the learned potential PET-MAD, 64 runs (167 atoms): 3,048 to 6,376 s each on 4 vCPUs (AMD EPYC, Intel Xeon).", "r²SCAN relaxation, 128 runs (167 atoms): 121 to 1,069 s each on 16 vCPUs (AMD EPYC, Intel Xeon).", "HSE06 single point, 2 runs (167 atoms): 649 to 962 s each on 16 vCPUs (Intel Xeon)."]}